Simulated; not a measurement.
{"formula": "LiB6O9F", "space_group": "Pna2_1", "property": "Bader charges", "method": {"name": "r²SCAN, with Bader's analysis of the density", "program": "our DFT code", "known_error": "In our tests on over 100 crystals, our DFT code's and VASP's mean charges of an element differed by 0.01 e in the median, and by about 0.3 e at most, in perchlorates, where our DFT code's match a calculation with all the electrons."}, "notes": ["A Bader charge is not an oxidation state: in a salt it's usually smaller, and in an alloy it also counts how the atoms share the space.", "Our own script averages the atoms' charges, and gives any maximum of the density on a bond between two like atoms of a non-metal or metalloid to those atoms.", "The remaining notes are on the crystal's structure and ground state.", "The gap in r²SCAN is typically 20 to 30% too narrow, by our tests."], "values": {"mean_charges_e": {"Li": 0.91, "B": 2.44, "O": -1.63, "F": -0.87}, "mean_basin_volumes_Å3": {"Li": 3.1, "B": 1.5, "O": 16.3, "F": 16.5}}, "structure": {"cell": {"a": 7.62, "b": 8.536, "c": 10.854}, "sites": [["Li", "4a", 0.2364, 0.1978, 0.0005], ["B", "4a", 0.043, 0.4028, 0.167], ["B", "4a", 0.051, 0.6562, 0.2597], ["B", "4a", 0.0627, 0.1497, 0.2586], ["B", "4a", 0.0992, 0.9123, 0.3783], ["B", "4a", 0.1283, 0.8951, 0.9271], ["B", "4a", 0.1354, 0.3914, 0.5876], ["O", "4a", 0.0625, 0.7954, 0.8393], ["O", "4a", 0.0677, 0.0442, 0.9374], ["O", "4a", 0.0647, 0.2906, 0.672], ["O", "4a", 0.0836, 0.5479, 0.5847], ["O", "4a", 0.101, 0.2495, 0.1613], ["O", "4a", 0.1066, 0.745, 0.3535], ["O", "4a", 0.1105, 0.5027, 0.2524], ["O", "4a", 0.1383, 0.0083, 0.2713], ["O", "4a", 0.2486, 0.3328, 0.5042], ["F", "4a", 0.2359, 0.9302, 0.4694]], "relaxed_in": "r²SCAN", "starting_structure": "a calculated one from the Materials Project"}, "ground_state": {"method": "r²SCAN", "program": "our DFT code", "energy_above_hull_meV_per_atom": 0, "magnetic_order": "none"}, "run_times": {"this_property": ["Our DFT code, r²SCAN single point with Bader charges (68 atoms, 72 k-points): 57 s on 16 vCPUs (AMD EPYC)."]}}